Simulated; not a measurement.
{"formula": "Pd3CuAl2", "space_group": "P4/mmm", "property": "Bader charges", "method": {"name": "r²SCAN, with Bader's analysis of the density", "program": "our DFT code", "known_error": "In our tests on over 100 crystals, our DFT code's and VASP's mean charges of an element differed by 0.01 e in the median, and by about 0.3 e at most, in perchlorates, where our DFT code's match a calculation with all the electrons."}, "notes": ["Sites are numbered by element in the order of the structure's list, and are given only where an element's atoms differ by 0.05 e or more.", "A Bader charge is not an oxidation state: in a salt it's usually smaller, and in an alloy it also counts how the atoms share the space.", "Our own script averages the atoms' charges, and gives any maximum of the density on a bond between two like atoms of a non-metal or metalloid to those atoms.", "Electrons between the atoms, as in an electride, count as an atom's unless the density has a maximum there."], "values": {"mean_charges_e": {"Pd": -1.32, "Cu": 0.16, "Al": 1.9}, "charges_of_unlike_sites_e": {"Pd1": -1.66, "Pd2": -1.15}, "mean_basin_volumes_Å3": {"Pd": 19.7, "Cu": 11.5, "Al": 6.1}}, "structure": {"cell": {"a": 3.045, "c": 8.935}, "sites": [["Pd", "1a", 0, 0, 0], ["Pd", "2g", 0, 0, 0.3311], ["Cu", "1d", 0.5, 0.5, 0.5], ["Al", "2h", 0.5, 0.5, 0.1739]], "relaxed_in": "r²SCAN", "starting_structure": "a calculated one from the Alexandria database"}, "ground_state": {"method": "r²SCAN", "program": "our DFT code", "energy_above_hull_meV_per_atom": 30, "magnetic_order": "none"}, "run_times": {"this_property": ["Our DFT code, r²SCAN single point with Bader charges (6 atoms, 968 k-points): 16 s on 4 vCPUs (AMD EPYC)."]}}